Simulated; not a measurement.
{"step": "CHC(O)CH2O* + O* → CHC(O)CHO* + OH*", "face": "Cu(111)", "about": "Part of a network of reactions for the thermal atomic layer deposition of Cu on itself. The slab was cut from the crystal at rev-vdW-DF2's lattice (a = 3.608 Å), and is 6.2 Å thick, with its lowest 50% of atoms held. In rev-vdW-DF2's tests of this slab with Cl, CO and an adatom, a finer k-mesh than the energies' moved an energy of adsorption by up to 0.02 eV (1.4%), a wider cell (where the site was the same) by 0.03 eV (2.2%), and more held layers by 0.04 eV (3.0%), where the percentages are of those energies' mean size.", "method": "Plane-wave PAW DFT in our DFT code. rev-vdW-DF2 made the structures and vibrations, from starts that learned potentials proposed, and r²SCAN+rVV10, optB88-vdW and RPBE are single points on those structures. optB88-vdW is close kin to rev-vdW-DF2, so their agreement shows little, and RPBE has no dispersion, so it binds large fragments too weakly. A star marks what is adsorbed. Each fragment is alone in its cell on a clean face, where a film that grows is crowded and rough. Energies are electronic, with no zero-point energy unless they say so. The slab is Cu64, with its lowest 32 atoms held, in a cell of 0.90 nm² by 22.5 Å, with a dipole correction. Its k-mesh is 2×2 shifted for structures and 4×4 shifted for energies, which are extrapolated from a Gaussian smearing of 0.2 eV. Each energy had a search for lower electronic states. rev-vdW-DF2's also tested for a magnet, and the other methods have spin only where it found one. Wavenumbers are with the slab held still, so by the reduced mass the stretch of a bond to one of its atoms is too low, by up to about half where that atom is much the lighter. Reactants and products are each at their lowest found, and apart, from runs that aren't among those timed here. Atoms count as bonded within 1.22 times the sum of their covalent radii plus 0.1 Å, and hollows of different stacking aren't told apart.", "search": "The learned potential PET-MAD began 18 scans and 40 guesses with the bonds half made, and refined the lowest, which it also tried at 24 other places. Another learned potential climbed from 32 copies of the lowest tops. DFT tried 3 of the lowest paths, and a lower one may exist. Moves between sites and conformers are taken to be faster than the step. One calculator jumped between all these structures, which is the likely cause of any warning on its trajectory's energy.", "known_errors": ["Against 15 barriers of small molecules on Ru, Rh, Ir and NiAl, derived from measurements (three are those of functionals that match molecular beams, one of them RPBE), the mean absolute error was 0.41 eV (46% of the mean size) in rev-vdW-DF2, 0.50 (55%) in r²SCAN+rVV10, 0.35 (39%) in optB88-vdW and 0.16 (18%) in RPBE. On average rev-vdW-DF2 put the 7 from the gas 0.56 eV (77%) too low, the 5 splittings on the surface 0.29 eV (31%) too low and the 3 recombinations 0.28 eV (22%) too high. In rev-vdW-DF2, 29 differences between them of over 0.2 eV (0.87 on average) were 58% off, and 86% had the right sign. So rev-vdW-DF2 missed our pass mark (0.2 eV and 25%, with differences under 50% off and 85% right in sign). RPBE met it. Trends between faces are barely tested. No measured case had a halogen, a precursor or a large ligand, or was on Mo or a silicide.", "A random 162 steps were searched again on PET-MAD alone, about three times as hard and from another seed. In rev-vdW-DF2 its top was over 0.1 eV lower (about 14% of a typical barrier) in 24, and that much higher in 11. Only 10 of the lower ones were converged saddles that lead to the products, and those were at most 0.5 eV lower.", "As a test of the program alone, VASP made r²SCAN+rVV10 single points on the same structures for 1099 steps of smaller fragments without spin. Its barriers differed from our DFT code's by a mean 0.004 eV (0.6% of their mean size), and by at most 0.03."], "outcome": "The top is a saddle that was converged on DFT's forces, with a negative curvature along its mode. DFT relaxations from its two sides gave the structures before and after it. Those could stop at 0.05 eV/Å, so either may be a shelf and no true minimum.", "top_above_the_reactants_eV": {"rev-vdW-DF2": 1.17, "r²SCAN+rVV10": 1.39, "optB88-vdW": 1.21, "RPBE": 1.12, "range": "0.27 eV, 22% of their mean size (0.22 eV without RPBE)"}, "reaction_energy_eV": {"rev-vdW-DF2": -0.3, "r²SCAN+rVV10": -0.07, "optB88-vdW": -0.29, "RPBE": -0.81, "range": "0.74 eV, 201% of their mean size (0.23 eV without RPBE)", "signs": "agree"}, "rates": {"about": "By transition-state theory, at kT/h over the highest in free energy of the top and the two sides, with no tunnelling, diffusion or count of equivalent paths. Where two fragments meet, a constant is per site, and is to be multiplied by both coverages. The adsorbate's atoms vibrate harmonically on a rigid slab, with imaginary modes and those under 50 cm⁻¹ raised to that, which understates the entropy of what is loosely bound.", "°C": [200, 300, 400], "forward": {"rev-vdW-DF2_zero_point_change_to_the_top_eV": -0.18, "rev-vdW-DF2_prefactor_over_the_top_at_300_°C_per_s": "8.7e+12", "log10_rate_constant_per_s": {"rev-vdW-DF2": [2.4, 4.3, 5.6], "r²SCAN+rVV10": [-0.1, 2.3, 3.9], "optB88-vdW": [1.9, 3.9, 5.3], "RPBE": [2.9, 4.7, 6.0], "range": [3.0, 2.4, 2.1], "range_without_RPBE": [2.5, 2.0, 1.7]}}, "backward": {"rev-vdW-DF2_zero_point_change_to_the_top_eV": -0.13, "rev-vdW-DF2_prefactor_over_the_top_at_300_°C_per_s": "1.4e+11", "log10_rate_constant_per_s": {"rev-vdW-DF2": [-3.1, -0.6, 1.1], "r²SCAN+rVV10": [-3.1, -0.6, 1.1], "optB88-vdW": [-3.5, -1.0, 0.8], "RPBE": [-8.0, -4.7, -2.4], "range": [4.9, 4.1, 3.5], "range_without_RPBE": [0.4, 0.4, 0.3]}}}, "in_rev-vdW-DF2": {"apart": {"CHC(O)CH2O*": "C to 3 Cu; C to 1 Cu; O to 2 Cu (×2)", "O*": "O to 3 Cu", "CHC(O)CHO*": "C to 3 Cu; O to 1 Cu", "OH*": "O to 3 Cu"}, "along_the_path": {"before": {"eV_against_the_top_on_the_structures_mesh": -0.74, "parting_C5–H6_Å": 1.1, "forming_H6–O9_Å": 2.62, "bonded": "C to 3 Cu; C to 1 Cu; O to 1 Cu; O to 2 Cu; O to 3 Cu"}, "top": {"eV_against_the_top_on_the_structures_mesh": 0.0, "parting_C5–H6_Å": 1.31, "forming_H6–O9_Å": 1.33, "bonded": "C to 3 Cu; C to 1 Cu; O to 1 Cu (×2); O to 3 Cu"}, "after": {"eV_against_the_top_on_the_structures_mesh": -1.5, "parting_C5–H6_Å": 3.81, "forming_H6–O9_Å": 0.97, "bonded": "C to 3 Cu; O to 1 Cu; O to 3 Cu"}}, "at_the_top": {"bonds_to_the_slab_Å": {"C1–Cu(s)": [1.95, 2.11, 2.16], "C3–Cu(s)": [2.18], "O4–Cu(s)": [2.03], "O8–Cu(s)": [1.99], "O9–Cu(s)": [1.92, 1.95, 2.0]}, "own_bonds_Å": {"C1–H2": 1.12, "C1–C3": 1.43, "C3–O4": 1.31, "C3–C5": 1.52, "C5–H6": 1.31, "C5–H7": 1.11, "C5–O8": 1.34}, "bader_charge_e": -1.95, "bader_charges_e": {"C1": -0.44, "H2": 0.04, "C3": 0.63, "O4": -1.08, "C5": 0.52, "H6": 0.32, "H7": 0.06, "O8": -1.03, "O9": -0.96}, "work_function_eV": {"clean": 5.02, "with_it": 5.18}, "d_band_centre_of_the_bonded_atoms_when_clean_eV": -2.44, "largest_move_of_a_slab_atom_Å": 0.31, "wavenumbers_cm-1": "1308i 126 147 163 232 266 307 342 353 398 438 490 565 621 669 719 847 954 1045 1143 1180 1195 1237 1253 1294 2805 2900", "structure_Å": "C1 0.00 0.00 1.40; H2 -0.05 -0.98 1.93; C3 -0.97 0.91 1.94; O4 -0.85 2.21 1.84; C5 -2.23 0.35 2.57; H6 -3.08 1.24 2.14; H7 -2.32 0.50 3.66; O8 -2.65 -0.85 2.15; O9 -3.78 1.92 1.24; Cu(s) -0.03 -1.64 -0.01; Cu(s) -1.30 0.53 -0.18; Cu(s) 1.33 0.60 0.10; Cu(s) 0.02 2.85 0.12; Cu(s) -2.61 -1.62 0.31; Cu(s) -2.54 2.86 0.06; Cu(s) -3.92 0.53 -0.07; Cu(s) -5.17 2.84 0.14"}}, "run_times": ["a search for a fragment's poses with the learned potential PET-MAD (72 atoms): 507 s on 16 vCPUs (AMD EPYC).", "a search for a step's saddles with the learned potential PET-MAD (73 atoms): 1,552 s on 16 vCPUs (Intel Xeon).", "rev-vdW-DF2 search for a saddle and its ends in our DFT code, with the learned potential PET-MAD choosing the steps (73 atoms): 631 s on 16 vCPUs (AMD EPYC).", "rev-vdW-DF2 relaxation of a slab in our DFT code (64 atoms): 33 s on 16 vCPUs (AMD EPYC).", "rev-vdW-DF2 single point on a slab in our DFT code, with a search for lower electronic states, 3 runs (64 to 73 atoms): 61 to 339 s each on 16 vCPUs (AMD EPYC, Intel Xeon).", "r²SCAN+rVV10 single point on a slab in our DFT code, with a search for lower electronic states, 2 runs (64 to 73 atoms): 156 to 207 s each on 16 vCPUs (AMD EPYC).", "optB88-vdW single point on a slab in our DFT code, with a search for lower electronic states, 2 runs (64 to 73 atoms): 51 to 191 s each on 16 vCPUs (AMD EPYC, Intel Xeon).", "RPBE single point on a slab in our DFT code, with a search for lower electronic states, 2 runs (64 to 73 atoms): 42 to 72 s each on 16 vCPUs (AMD EPYC).", "searches for saddles and their ends with a learned potential, and not DFT (73 atoms): 13 s on one shared H100.", "rev-vdW-DF2 force constants of an adsorbate by finite differences in our DFT code, 2 runs (73 atoms): 290 to 410 s each on 16 vCPUs (AMD EPYC)."]}